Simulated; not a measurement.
{"formula": "Ni3Rh4", "space_group": "Immm", "property": "relaxed structure and formation energy", "method": {"name": "r²SCAN", "program": "dft", "known_error": "On magnetic metals in our tests, it missed measured formation enthalpies by 0.08 eV per atom and volumes by 2% on average. Its competing phases and elements may have used any of our builds. Put on one zero, their energies agreed within 0.13 meV per atom in nine of ten, but about one magnetic run in fifty ended in another state."}, "notes": ["A learned potential took the relaxation's first steps, and DFT finished it. No distortion of lower symmetry was looked for, except any that an order of spins or orbitals brings, so the crystal may be unstable against one.", "The hull is built from a list of measured and predicted phases of these elements, in the same method. Most of those were relaxed by a learned potential and then loosely by DFT, which in a few left the potential's cell as it was.", "In our tests the cohesive energies of 22 transition metals missed by 0.4 eV per atom on average, and a compound carries its elements' errors in proportion.", "The states at the Fermi level are averaged over about 0.1 eV.", "A label such as Ni1 counts that element's sites, in the structure's order.", "The formation energy is relative to ferromagnetic fcc Ni and fcc Rh.", "The calculation leaves out spin–orbit coupling, which is strong on Rh, and can change or remove the moments, and with them the order and any gap.", "r²SCAN can give a metal moments that are too large, or that the real one lacks, and can choose the wrong order."], "caution": "Some of these results are doubtful; see the notes after them.", "structure": {"cell": {"a": 2.635, "b": 3.674, "c": 18.327}, "sites": [["Ni", "2a", 0, 0, 0], ["Ni", "4i", 0, 0, 0.1396], ["Rh", "4i", 0, 0, 0.2859], ["Rh", "4i", 0, 0, 0.4286]], "relaxed_in": "r²SCAN", "before_relaxation": {"source": "a calculated one from the Alexandria database", "space_group": "Immm", "cell": {"a": 2.685, "b": 3.616, "c": 18.588}, "sites": [["Ni", "2a", 0, 0, 0], ["Ni", "4i", 0, 0, 0.141], ["Rh", "4i", 0, 0, 0.2875], ["Rh", "4i", 0, 0, 0.4294]]}}, "values": {"formation_energy_eV_per_atom": 0.038, "energy_above_hull_meV_per_atom": 39, "cohesive_energy_eV_per_atom": 5.07, "band_gap_eV": 0.0, "states_at_fermi_level_per_eV_per_atom": 1.13, "unenhanced_sommerfeld_coefficient_mJ_per_K2_per_mol_of_atoms": 2.66, "density_g_per_cm3": 11.0, "volume_Å3_per_atom": 12.67, "magnetic_order": "ferromagnetic", "kind_of_order_is_decided_in_this_method": true, "net_moment_μB_per_formula_unit": 5.96, "dimensions_of_bonding": 3, "is_polar": false, "nearest_neighbours_Å": {"Ni–Ni": 2.56, "Ni–Rh": 2.58, "Rh–Rh": 2.62}, "neighbours": {"Ni1": "4 Ni (2 at 2.56 and 2 at 2.64 Å) and 8 Rh at 2.61 Å [cuboctahedron]", "Ni2": "3 Ni (1 at 2.56 and 2 at 2.64 Å) and 9 Rh (4 at 2.58, 4 at 2.64 and 1 at 2.68 Å) [cuboctahedron]", "Rh1": "7 Rh (5 at 2.62 and 2 at 2.64 Å) and 5 Ni (4 at 2.64 and 1 at 2.68 Å) [cuboctahedron]", "Rh2": "8 Ni (4 at 2.58 and 4 at 2.61 Å) and 4 Rh (2 at 2.62 and 2 at 2.64 Å) [cuboctahedron]"}, "lowest_mixture_of_other_formulas": [{"formula": "Ni4Rh", "space_group": "I4/m", "share_of_atoms": 0.536, "formation_energy_eV_per_atom": -0.002, "structure_is_from": "Alexandria"}, {"formula": "Rh", "share_of_atoms": 0.464}], "energy_above_that_mixture_meV_per_atom": 39}, "notes_on_the_results": {"notes": ["Another structure of this formula, one from Alexandria in space group Cm, lies 8 meV per atom below the crystal. That structure has a formation energy of 0.030 eV per atom and 12.6 Å³ per atom, and is listed with 7 atoms in its primitive cell. On its own mesh of k-points, that structure's gap is zero in r²SCAN."]}, "run_times": {"relaxation_and_ground_state": ["The learned potential PET-OMat, first guess at the structure, which DFT may not use (7 atoms): 9 s on 4 vCPUs (AMD EPYC).", "r²SCAN single point, 16 runs: from 12 s (7 atoms, 392 k-points, light settings) to 62 s (14 atoms, 192 k-points, spin-polarised, light settings) on 4 vCPUs (Intel Xeon), summing to 8.6 min.", "r²SCAN single point, 25 runs (spin-polarised): from 7 s (14 atoms, 196 k-points, light settings) to 1.9 min (28 atoms, 288 k-points) on 16 vCPUs, summing to 9.2 min.", "r²SCAN relaxation, 6 runs (spin-polarised): from 14 s (7 atoms, 1,152 k-points, 4 steps) to 98 s (28 atoms, 132 k-points, 7 steps) on 16 vCPUs, summing to 4.4 min.", "r²SCAN single point (7 atoms, 392 k-points, spin-polarised, light settings): 74 s on 4 vCPUs (Intel Xeon).", "r²SCAN single point with band energies (7 atoms, 1,152 k-points, bands at 428 k-points, spin-polarised): 50 s on 16 vCPUs (Intel Xeon).", "Together these used 4.5 vCPU-hours."]}}